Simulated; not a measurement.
{"formula": "Ti8C4O3", "space_group": "C2/m", "property": "orbital make-up of the electronic states", "method": {"name": "r²SCAN, with Löwdin's projections of the states", "program": "our DFT code", "known_error": "In our tests on 61 crystals, our DFT code and VASP agreed within 0.05 eV on a centre and 1 point on a share nine times in ten, but another choice of orbitals often changes a share by 10 to 60% of itself, and typically moves a centre by 0.1 eV, or by 0.3 for an early metal's d and 0.7 for a metal's p."}, "notes": ["Our DFT code projects the states on free atoms' orbitals, made orthogonal by Löwdin's method, and our own script averages over energy, so counts and shares are approximate.", "A shell's centre is the mean energy of the middle 80% of its filled states, over all its element's atoms, and its marks are the means around their 10% and 90% points. Its count includes its share of the bonds, so a formally empty shell has one too.", "What a shell has below the lowest energy that is counted, as in the 2s bands of N, O and F, is left out, so its count can be short.", "Energies are from the Fermi level, and states are counted down to −12 eV. A shell may have gaps between its marks, so its centre is a mean and needn't be a level. Weight in a distant band can pull a mark far out, and the centre too.", "Densities of states are of both spins, and are converged to about 5%, except beside narrow peaks and in dips. Those at the Fermi level are averaged over about 0.1 eV, so beside a steep edge they take in its tail.", "The rest of the states lies in shells that aren't named, such as most elements' outer s, or in no orbital, as between the atoms. Most metals' empty p shells aren't projected on, so their neighbours' counts and shares take in part of that weight."], "structure": {"cell": {"a": 8.567, "b": 8.607, "c": 6.041, "beta": 134.81}, "sites": [["Ti", "4g", 0, 0.2373, 0], ["Ti", "4h", 0, 0.2587, 0.5], ["Ti", "4i", 0.2509, 0, 0.4848], ["Ti", "4i", 0.2571, 0, 0.012], ["C", "2a", 0, 0, 0], ["C", "2d", 0, 0.5, 0.5], ["C", "4e", 0.25, 0.25, 0], ["O", "2b", 0, 0.5, 0], ["O", "4f", 0.25, 0.25, 0.5]], "relaxed_in": "r²SCAN", "starting_structure": "a calculated one from the Alexandria database"}, "values": {"filled_shells": {"Ti 3d": {"electrons_per_atom": 2.7, "centre_eV": -3.3, "lower_mark_eV": -8.2, "upper_mark_eV": -0.5}, "C 2p": {"electrons_per_atom": 3.4, "centre_eV": -3.98, "lower_mark_eV": -5.5, "upper_mark_eV": -2.4}, "O 2p": {"electrons_per_atom": 5.0, "centre_eV": -7.27, "lower_mark_eV": -8.2, "upper_mark_eV": -5.6}}, "states_at_the_fermi_level_per_eV_per_atom": 0.42, "mean_states_per_eV_per_atom_in_ranges_from_the_fermi_level": {"−1.5 to 0 eV": 0.32, "−0.3 to 0 eV": 0.35, "0 to 0.3 eV": 0.49, "0 to 1.5 eV": 0.6}, "shares_at_the_fermi_level_percent": {"Ti 3d": 89, "C 2p": 5, "O 2p": 3, "the rest": 3}, "states_at_the_fermi_level_per_eV_per_atom_of_its_element": {"Ti 3d": 0.7, "C 2p": 0.076, "O 2p": 0.071}}, "ground_state": {"method": "r²SCAN", "program": "our DFT code", "energy_above_hull_meV_per_atom": 39, "magnetic_order": "none"}, "notes_on_the_results": {"notes": ["Within 1.5 eV of the Fermi level the density of states, per eV and atom and averaged over about 0.1 eV, is highest (0.90) at the upper end of that range. Within 1.5 eV of the Fermi level it is lowest (0.19) at the lower end of that range."]}, "run_times": {"this_property": ["Our DFT code, r²SCAN single point with density of states (15 atoms, 392 k-points, 2,535-point k-mesh for the density of states): 46 s on 16 vCPUs (AMD EPYC)."]}}